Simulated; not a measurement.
{"material": "amorphous SiO₂/largely crystalline HfO₂ with an oxide layer of 75% Mg and 25% Ge", "family": "dipole layers between amorphous silica and largely crystalline hafnia", "design": {"dopant": "Ge", "codopant": "Mg", "share": 75}, "added_cations_1e14_per_cm2": {"Ge": 1.81, "Mg": 5.44}, "method": "Learned potentials made this structure. NEP89 quenched the two films, and PET-MAD relaxed them, and then, with every mass set to 25 u, melted the middle of the stack at 5000 K, held it at 3200 K for 4.5 ps, cooled it to 1400 K in 9 ps and then to 100 K, and relaxed it. r²SCAN at 500 eV (PAW, Γ point, dipole correction) then relaxed it for up to 12 steps, towards 0.12 eV/Å. Atoms tagged 0 stayed where the potentials put them, and those tagged 2 moved as one body. The undoped stacks' and crystalline oxides' values were calculated beforehand in the DFT code, with the same PAW files. A threshold shift is the vacuum step of a blank, which is the same stack with a layer of HfO₂, less this stack's.", "check_against_measurements": "This method missed its check: for six elements, differences between mean shifts were 0.32 V off, where 0.25 was allowed and predicting no change gives 0.44. That supports a large change's direction, and not its size. The other quantities are unchecked. No measured shift was compared for Ge.", "limits": "There is no silicon channel, gate metal or fixed charge, and the layer was put at the interface by hand. The potentials have no explicit long-range electrostatics. PET-MAD's energies favour large dipoles more than r²SCAN's do, so it probably exaggerates differences between layers. The slab's free faces can set its gap. The melt's height is fixed by an assumed volume for each oxide, which the added thickness mostly repeats.", "note": "This is one small glass. Its step scatters from glass to glass by 0.6 to 1.2 V, depending on the layer, so only the mean of many is a prediction. A state's shares are as the DFT code divides it among the atoms, and another division would give other shares.", "zero_of_the_shifts": "The blank only adds HfO₂ to HfO₂, which should shift nothing, yet its vacuum step lies 0.26 ± 0.05 V from that of the stack with no layer, for an unknown cause. So the zero of these shifts is unsure by about that much, and those from the blank were mostly more negative than the measured ones.", "threshold_shift_of_all_cells_V": {"mean": -0.305, "standard_error": 0.086, "cells": 127, "mean_from_the_stack_with_no_layer": -0.042}, "r2SCAN": {"vacuum_step_hafnia_less_silica_eV": -1.347, "slab_gap_eV": 3.935, "highest_filled_state_shares": {"Si": 0.05, "O": 0.94, "Hf": 0.0, "Ge": 0.0, "Mg": 0.01}, "lowest_empty_state_shares": {"Si": 0.0, "O": 0.39, "Hf": 0.61, "Ge": 0.0, "Mg": 0.0}, "threshold_shift_V": -0.674, "largest_force_left_eV_per_angstrom": 0.793, "dopants": {"Ge": {"effective_coordination_number": 3.91, "oxygen_bond_angstrom": 1.744, "share_of_its_oxygens_on_Si": 0.5, "share_of_its_oxygens_on_Hf": 0.38}, "Mg": {"effective_coordination_number": 4.18, "oxygen_bond_angstrom": 2.005, "share_of_its_oxygens_on_Si": 0.54, "share_of_its_oxygens_on_Hf": 0.54}}, "Si_O_Si_bridges": 40, "oxygens_on_one_Si": 16, "O_O_bonds": 0}, "structure_from_the_learned_potentials": {"cell_angstrom": [10.5, 10.5, 28.0], "elements": "Si O O Si O O Si O O O O O O O O O O O Si Si O Si O O O O Si Si O O Si O O Si Si O Si O Si Si O O O O Si Si O O O O O O O Si Si O O O Si Si Si O O Si O O O Si O O O Si O Hf Hf O Hf O O O Hf O O Hf O O O O O O Hf Hf Hf O O O O Hf O Hf Hf O O Hf Hf O O Hf O Hf Hf O Hf O Hf O Hf O O O O O Hf O O Hf O O O Hf O O O O O O O O O O O Hf O Hf O Ge O O Mg Mg O O Ge O Mg Mg O Mg Mg O O O", "tags": "110110010111001001101111011001000100010100000111100100100011011010001010111222122112212221121211222211121221122221121111221122121121211221221112111111111111111111", "positions_angstrom": [[0.881, 7.908, 12.076], [3.398, 6.472, 9.8], [6.627, 9.704, 5.3], [8.095, 0.317, 12.529], [8.41, 5.984, 12.011], [6.718, 4.893, 7.494], [4.509, 2.993, 8.207], [5.873, 2.94, 9.061], [7.6, 8.615, 7.592], [2.237, 8.333, 16.079], [5.421, 3.457, 13.96], [3.76, 0.283, 12.971], [5.556, 5.339, 5.157], [1.045, 4.351, 5.817], [4.153, 9.837, 9.759], [8.348, 3.036, 8.157], [1.243, 9.675, 5.431], [7.376, 4.698, 10.098], [2.509, 1.373, 12.708], [0.204, 8.68, 6.207], [1.724, 6.543, 11.772], [4.347, 10.34, 14.439], [1.803, 8.687, 13.239], [9.034, 9.152, 9.716], [4.457, 6.346, 7.276], [7.642, 1.702, 13.25], [3.354, 6.527, 11.444], [7.862, 9.688, 6.377], [9.864, 2.401, 6.12], [1.773, 0.597, 11.492], [4.021, 10.445, 8.317], [7.293, 3.114, 5.709], [2.915, 6.08, 5.184], [0.257, 1.211, 10.974], [3.371, 5.82, 8.339], [4.822, 3.277, 6.627], [7.117, 3.914, 8.738], [0.301, 0.499, 9.494], [1.555, 5.878, 6.073], [7.978, 6.118, 10.485], [3.652, 4.265, 8.756], [3.831, 10.454, 5.196], [1.917, 5.953, 7.654], [3.85, 1.557, 8.406], [6.113, 4.17, 6.155], [2.647, 8.032, 14.531], [6.965, 7.478, 10.163], [6.718, 7.591, 13.308], [4.082, 7.914, 11.798], [1.891, 1.73, 6.049], [5.171, 9.845, 7.335], [1.446, 1.481, 13.883], [8.015, 0.734, 6.865], [0.844, 2.901, 6.554], [7.446, 10.025, 15.155], [9.223, 9.119, 5.699], [2.683, 10.059, 7.481], [0.941, 3.118, 8.167], [0.089, 9.416, 9.356], [8.088, 8.06, 9.025], [2.395, 0.167, 5.994], [9.896, 7.912, 12.611], [7.978, 0.835, 15.897], [8.362, 2.306, 6.686], [1.013, 8.703, 10.594], [4.749, 7.971, 5.277], [0.517, 7.113, 5.816], [4.431, 6.442, 5.662], [7.002, 10.117, 11.629], [0.293, 8.938, 7.814], [9.564, 0.56, 11.835], [5.069, 9.499, 5.736], [5.592, 1.97, 16.914], [6.542, 2.193, 18.684], [6.816, 2.387, 14.898], [3.686, 9.234, 21.024], [4.804, 7.485, 21.313], [6.169, 0.482, 22.785], [10.187, 7.446, 19.196], [3.685, 5.739, 21.024], [4.802, 0.484, 21.31], [0.105, 1.867, 16.957], [10.266, 0.507, 19.224], [7.467, 9.228, 22.413], [3.686, 2.236, 21.022], [4.994, 0.632, 19.222], [8.937, 5.731, 21.025], [6.213, 2.228, 20.827], [8.611, 0.478, 22.835], [7.974, 5.48, 17.583], [8.868, 7.422, 17.028], [2.219, 9.232, 22.417], [1.06, 5.93, 18.686], [3.362, 3.986, 22.837], [4.041, 5.233, 12.133], [8.073, 3.721, 15.435], [8.611, 3.977, 22.834], [4.801, 3.987, 21.31], [8.616, 7.48, 22.841], [7.464, 2.228, 22.411], [3.933, 0.818, 17.478], [4.658, 9.356, 17.346], [9.873, 9.185, 17.231], [2.216, 2.234, 22.412], [3.604, 7.492, 17.443], [0.92, 3.985, 22.786], [8.938, 9.228, 21.024], [0.773, 9.219, 18.69], [2.805, 6.476, 14.384], [10.055, 7.48, 21.316], [10.051, 3.98, 21.311], [0.967, 9.223, 20.833], [7.466, 5.729, 22.413], [0.278, 3.978, 18.938], [6.227, 9.257, 18.701], [3.368, 7.487, 22.843], [1.098, 2.03, 18.698], [10.414, 6.025, 17.037], [2.853, 3.84, 14.73], [2.601, 5.682, 17.424], [6.215, 9.226, 20.829], [6.174, 7.48, 22.787], [1.613, 2.436, 15.586], [5.546, 4.025, 19.061], [6.17, 3.983, 22.785], [2.216, 5.735, 22.416], [2.188, 7.75, 18.848], [0.963, 2.228, 20.829], [7.451, 0.269, 18.622], [9.308, 4.046, 16.895], [6.214, 5.73, 20.828], [2.639, 2.475, 17.425], [0.964, 5.728, 20.831], [2.206, 0.198, 18.468], [8.762, 6.867, 15.021], [3.362, 0.486, 22.835], [8.936, 2.227, 21.021], [0.442, 3.996, 15.606], [0.925, 7.479, 22.792], [0.92, 0.484, 22.786], [7.192, 8.736, 16.099], [6.247, 5.872, 18.52], [4.923, 7.424, 19.183], [10.052, 0.479, 21.311], [4.21, 8.707, 14.513], [8.437, 7.206, 13.345], [7.449, 7.698, 18.536], [0.456, 2.767, 11.022], [5.956, 7.424, 15.121], [9.047, 0.673, 17.539], [5.924, 0.12, 14.655], [3.451, 0.668, 15.491], [3.903, 3.947, 13.329], [5.312, 6.496, 16.779], [1.635, 3.511, 9.779], [1.82, 5.386, 15.602], [3.198, 2.744, 12.203], [5.988, 8.513, 11.62], [3.068, 9.546, 11.244], [8.325, 2.735, 18.103], [8.344, 9.745, 13.84], [8.923, 6.628, 9.215]]}, "structure_after_r2SCAN": {"cell_angstrom": [10.5, 10.5, 28.0], "elements": "Si O O Si O O Si O O O O O O O O O O O Si Si O Si O O O O Si Si O O Si O O Si Si O Si O Si Si O O O O Si Si O O O O O O O Si Si O O O Si Si Si O O Si O O O Si O O O Si O Hf Hf O Hf O O O Hf O O Hf O O O O O O Hf Hf Hf O O O O Hf O Hf Hf O O Hf Hf O O Hf O Hf Hf O Hf O Hf O Hf O O O O O Hf O O Hf O O O Hf O O O O O O O O O O O Hf O Hf O Ge O O Mg Mg O O Ge O Mg Mg O Mg Mg O O O", "tags": "110110010111001001101111011001000100010100000111100100100011011010001010111222122112212221121211222211121221122221121111221122121121211221221112111111111111111111", "positions_angstrom": [[0.697, 8.29, 11.967], [3.266, 6.575, 9.758], [6.627, 9.704, 5.3], [7.944, 0.727, 12.128], [8.13, 6.192, 12.035], [6.718, 4.893, 7.494], [4.509, 2.993, 8.207], [5.873, 2.94, 9.053], [7.6, 8.615, 7.592], [1.884, 9.453, 15.978], [5.144, 3.541, 13.416], [3.582, 0.948, 12.469], [5.556, 5.339, 5.157], [1.045, 4.351, 5.817], [4.234, 9.884, 9.768], [8.348, 3.036, 8.157], [1.243, 9.675, 5.431], [7.31, 4.742, 10.09], [2.267, 1.951, 12.183], [0.204, 8.68, 6.207], [1.602, 6.929, 11.818], [4.188, 11.124, 13.964], [1.49, 9.209, 13.11], [8.971, 9.219, 9.689], [4.457, 6.346, 7.276], [7.589, 2.173, 12.784], [3.204, 6.945, 11.353], [7.862, 9.688, 6.377], [9.864, 2.401, 6.12], [1.631, 1.096, 10.97], [4.021, 10.445, 8.317], [7.293, 3.114, 5.709], [2.915, 6.08, 5.184], [0.009, 1.566, 10.554], [3.371, 5.82, 8.339], [4.822, 3.277, 6.627], [7.117, 3.914, 8.738], [0.018, 0.705, 9.151], [1.555, 5.878, 6.073], [7.813, 6.201, 10.477], [3.652, 4.265, 8.756], [3.831, 10.454, 5.196], [1.917, 5.953, 7.654], [3.85, 1.557, 8.406], [6.113, 4.17, 6.155], [2.353, 8.952, 14.497], [6.838, 7.578, 10.062], [6.476, 8.136, 12.93], [3.825, 8.36, 11.686], [1.891, 1.73, 6.049], [5.171, 9.845, 7.335], [1.243, 2.031, 13.379], [8.015, 0.734, 6.865], [0.844, 2.901, 6.554], [7.254, 10.6, 14.759], [9.223, 9.119, 5.699], [2.683, 10.059, 7.481], [0.941, 3.118, 8.167], [-0.035, 9.609, 9.243], [8.057, 8.093, 9.025], [2.395, 0.167, 5.994], [9.675, 8.202, 12.335], [7.842, 1.429, 15.418], [8.362, 2.306, 6.686], [0.958, 9.058, 10.497], [4.749, 7.971, 5.277], [0.517, 7.113, 5.816], [4.431, 6.442, 5.662], [6.845, 10.55, 11.221], [0.293, 8.938, 7.814], [9.452, 0.817, 11.497], [5.069, 9.499, 5.736], [5.477, 2.59, 16.391], [6.414, 2.827, 18.155], [6.756, 2.923, 14.411], [3.55, 9.898, 20.476], [4.667, 8.149, 20.765], [6.032, 1.146, 22.237], [10.038, 8.127, 18.62], [3.548, 6.403, 20.477], [4.665, 1.148, 20.762], [-0.02, 2.404, 16.422], [10.152, 1.12, 18.681], [7.33, 9.892, 21.866], [3.55, 2.9, 20.475], [4.871, 1.3, 18.682], [8.8, 6.395, 20.477], [6.076, 2.892, 20.279], [8.474, 1.142, 22.288], [7.904, 6.093, 17.232], [8.753, 8.059, 16.704], [2.082, 9.896, 21.87], [0.905, 6.559, 18.208], [3.226, 4.65, 22.289], [4.054, 5.829, 12.144], [7.873, 4.382, 14.939], [8.474, 4.64, 22.287], [4.664, 4.651, 20.763], [8.479, 8.144, 22.294], [7.327, 2.891, 21.863], [3.777, 1.477, 16.99], [4.441, 10.001, 16.841], [9.692, 9.849, 16.706], [2.079, 2.898, 21.865], [3.434, 8.036, 16.937], [0.783, 4.649, 22.239], [8.801, 9.892, 20.476], [0.746, 9.865, 18.026], [2.816, 7.442, 14.846], [9.918, 8.144, 20.768], [9.914, 4.643, 20.764], [0.83, 9.887, 20.286], [7.33, 6.393, 21.866], [0.067, 4.617, 18.408], [6.07, 9.892, 18.116], [3.231, 8.151, 22.296], [0.936, 2.673, 18.184], [10.346, 6.675, 16.496], [2.65, 4.486, 14.274], [2.5, 6.195, 17.11], [6.078, 9.89, 20.282], [6.038, 8.144, 22.239], [1.421, 2.991, 15.096], [5.398, 4.651, 18.545], [6.033, 4.647, 22.237], [2.079, 6.399, 21.869], [2.06, 8.338, 18.383], [0.826, 2.892, 20.281], [7.298, 0.899, 18.114], [9.142, 4.701, 16.392], [6.077, 6.394, 20.281], [2.463, 3.13, 16.913], [0.827, 6.392, 20.283], [2.113, 0.914, 18.071], [8.429, 7.428, 14.769], [3.225, 1.15, 22.287], [8.799, 2.891, 20.473], [0.272, 4.579, 15.125], [0.788, 8.143, 22.244], [0.784, 1.148, 22.238], [6.922, 9.407, 15.786], [6.121, 6.497, 18.051], [4.751, 8.061, 18.63], [9.915, 1.143, 20.764], [3.895, 9.541, 14.191], [8.153, 7.641, 13.089], [7.294, 8.316, 18.137], [0.099, 3.121, 10.72], [5.679, 8.074, 14.713], [8.914, 1.286, 17.064], [5.779, 0.734, 14.176], [3.299, 1.5, 14.971], [3.742, 4.347, 12.947], [5.2, 7.08, 16.324], [1.593, 3.766, 9.755], [1.65, 5.939, 15.294], [2.853, 3.389, 11.66], [5.716, 9.007, 11.16], [2.847, 9.959, 11.079], [8.21, 3.324, 17.56], [8.144, 10.203, 13.475], [8.865, 6.672, 9.281]]}, "run_times": ["melt and quench of 2 cells with the learned potential PET-MAD, 64 runs (162 atoms): 1,965 to 5,062 s each on 4 vCPUs (AMD EPYC, Intel Xeon).", "r²SCAN relaxation, 128 runs (162 atoms): 95 to 1,274 s each on 16 vCPUs (AMD EPYC, Intel Xeon).", "HSE06 single point, 3 runs (162 atoms): 422 to 584 s each on 16 vCPUs (AMD EPYC)."]}